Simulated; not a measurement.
{"formula": "Pd4Pt5Ag2", "space_group": "C2/m", "property": "Bader charges", "method": {"name": "r²SCAN, with Bader's analysis of the density", "program": "our DFT code", "known_error": "In our tests on over 100 crystals, our DFT code's and VASP's mean charges of an element differed by 0.01 e in the median, and by about 0.3 e at most, in perchlorates, where our DFT code's match a calculation with all the electrons."}, "notes": ["Sites are numbered by element in the order of the structure's list, and are given only where an element's atoms differ by 0.05 e or more.", "A Bader charge is not an oxidation state: in a salt it's usually smaller, and in an alloy it also counts how the atoms share the space.", "Our own script averages the atoms' charges, and gives any maximum of the density on a bond between two like atoms of a non-metal or metalloid to those atoms.", "Electrons between the atoms, as in an electride, count as an atom's unless the density has a maximum there.", "The values leave out spin–orbit coupling."], "structure": {"cell": {"a": 18.24, "b": 2.731, "c": 6.971, "beta": 96.76}, "sites": [["Pd", "4i", 0.3145, 0, 0.5541], ["Pd", "4i", 0.4617, 0, 0.6523], ["Pt", "2a", 0, 0, 0], ["Pt", "4i", 0.26, 0, 0.1755], ["Pt", "4i", 0.3709, 0, 0.9343], ["Ag", "4i", 0.0995, 0, 0.696]], "relaxed_in": "r²SCAN", "starting_structure": "a calculated one from the Alexandria database"}, "values": {"mean_charges_e": {"Pd": 0.03, "Pt": -0.11, "Ag": 0.22}, "charges_of_unlike_sites_e": {"Pd1": 0.05, "Pd2": 0.0}, "mean_basin_volumes_Å3": {"Pd": 15.2, "Pt": 16.4, "Ag": 14.8}}, "ground_state": {"method": "r²SCAN", "program": "our DFT code", "energy_above_hull_meV_per_atom": 59, "magnetic_order": "none"}, "run_times": {"this_property": ["Our DFT code, r²SCAN single point with Bader charges (11 atoms, 576 k-points): 43 s on 16 vCPUs (Intel Xeon)."]}}